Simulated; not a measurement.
{"formula": "CrFeIr2", "space_group": "Pmmm", "property": "magnetic ground state among collinear orders", "method": {"name": "r²SCAN", "program": "dft", "known_error": "On metals of V to Ni other than oxides and halides in our tests, it told rightly whether a magnet has a net moment or is an antiferromagnet in 82 of 96, made strong magnets' net moments 14% too large on average, and gave moments to 13 of 22 that have no magnetic order. Its competing phases and elements may have used any of our builds. Put on one zero, their energies agreed within 0.13 meV per atom in nine of ten, but about one magnetic run in fifty ended in another state."}, "notes": ["The moments are spins alone, and a site's is that within a sphere whose radius is about 0.4 of its atom's shortest bond.", "The values with spin–orbit coupling rest on a further run, with no atom moved and the spins started along c. All the others leave it out.", "Plain r²SCAN's moments in the antiferromagnetic metals that we tested were about right where the measured ones are large, but 1 to 2 μB too high where those are about 2 μB or less. Plain r²SCAN also gives moments, small or large, to many metals that have no magnetic order."], "caution": "Some of these results are doubtful; see the notes after them.", "structure": {"cell": {"a": 2.724, "b": 3.603, "c": 5.445}, "sites": [["Cr", "1a", 0, 0, 0], ["Fe", "1c", 0, 0, 0.5], ["Ir", "2t", 0.5, 0.5, 0.2536]], "relaxed_in": "r²SCAN", "starting_structure": "a calculated one from the Alexandria database"}, "values": {"magnetic_order": "antiferromagnetic", "kind_of_order_is_decided_in_this_method": true, "net_moment_μB_per_formula_unit": 0.0, "site_moments_μB": {"Cr": [2.53, -2.53], "Fe": [3.11, -3.11]}, "with_spin_orbit": {"sizes_of_spin_moments_μB": {"Cr": 2.52, "Fe": 3.1}}, "without_it_on_the_same_k_points": {"sizes_of_spin_moments_μB": {"Cr": 2.52, "Fe": 3.11}}, "list_of_orders": [{"order": "the ground state's order (spins opposed in all of the Cr–Fe pairs at 2.75 Å, all of the Cr–Cr pairs at 2.77 Å, all of the Fe–Fe pairs at 2.77 Å and none of the Cr–Cr pairs at 3.54 Å)", "energy_meV_per_magnetic_atom": -78}, {"order": "Cr opposed to Fe (spins opposed in all of the Cr–Fe pairs at 2.75 Å, none of the Cr–Cr pairs at 2.77 Å, none of the Fe–Fe pairs at 2.77 Å and none of the Cr–Cr pairs at 3.54 Å)", "energy_meV_per_magnetic_atom": 0}, {"order": "spins opposed in all of the Cr–Fe pairs at 2.75 Å, all of the Cr–Cr pairs at 2.77 Å, all of the Fe–Fe pairs at 2.77 Å and all of the Cr–Cr pairs at 3.54 Å", "energy_meV_per_magnetic_atom": 34}]}, "ground_state": {"method": "r²SCAN", "program": "dft", "energy_above_hull_meV_per_atom": 0}, "notes_on_the_results": {"notes": ["By their coarse meshes of k-points, the list's energies can be several meV off.", "Spins are opposed in all of the Cr–Fe pairs at 2.72 Å and in all of the Cr–Cr pairs at 2.72 Å. The spins form alternating (102) layers, 1.9 Å apart.", "This is the lowest state found from 15 collinear starts. The list's distances and energies, per Cr or Fe atom, are from rougher runs with fewer k-points, on the structure relaxed from parallel spins. With the two compared states relaxed and with the full k-points, this state lies 92 meV per Cr or Fe atom below the state that parallel spins led to. Some spins of a parallel start turned over by themselves, so there is no relaxed parallel state to compare with. The list leaves out further states, from +37 up."]}}